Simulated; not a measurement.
{"material": "amorphous Er₀.₅Si₀.₅O₁.₀₇N₀.₄₆ on GaN", "family": "amorphous insulators on GaN and silicon carbide", "design": {"channel": "GaN", "host": "Si", "guest": "Er", "share": 0.5, "nitrogen": 0.3}, "what": "one periodic stack of amorphous Er₀.₅Si₀.₅O₁.₀₇N₀.₄₆ and GaN(0001), with two interfaces", "formula": "Er23Ga120H18N143O55Si23", "method": "Quenched from the melt with the learned potential PET-MAD, and partly relaxed in r²SCAN (our DFT code) with the channel's inner planes held. The barriers use this stack's line-up, HSE06 edges for the channel, and dielectric-dependent PBE0 edges for the vibrating glass. The channel is two mirrored halves, whose backs are capped with hydrogen and face each other across a gap.", "check_against_measurements": {"summary": "Barriers for holes were compared with 18 photoemission values from three groups, mostly of simple oxides on GaN. A change of insulator within one group's values was 0.63 eV off, against 1.03 eV for predicting no change, but among the metal oxides alone it was hardly better than predicting no change. Barriers for electrons failed the same check (1.6 eV off, no better than no change), and oxynitrides, the interface's own dipole and the other properties are unchecked.", "properties": {"barrier for holes": {"bar": "missed, with an error in a change of 0.63 eV, where 0.5 was allowed and predicting no change gives 1.03", "least_change_taken_as_resolved": "0.65 eV"}}, "failed": {"barrier for electrons": "an error in a change of 1.63 eV, against a bar of 0.50 and 1.60 for predicting no change"}}, "known_limit": "Against 12 measured cases on GaN and SiC, ten of this method's conduction edges were within about 0.8 eV, as often high as low. MgO's was about 3 eV too low, and that of an oxide of Al and Ti 1.5 eV too high. So a change in the barrier for electrons between insulators was no better than predicting none. Where our DFT code holds a lanthanide's 4f shell in the core, it uses pslibrary's PAW files with an added f projector. That projector was set by agreement with VASP, so a repeat in VASP isn't wholly independent.", "caveats": ["The learned potential treated Er as Y. DFT has Er with its 4f shell in the core, so the edges leave out any 4f levels.", "By our own rule, a cell is partly crystallised if its cations' strongest Bragg peak is over half a perfect crystal's. Glassy ones have 0.15 to 0.4 of it, and some lie between.", "The hybrid's gaps of these glasses can miss those of real films by about 2 eV either way. Silica's is 9.9 eV against a measured 8.9 (Afanas'ev and Stesmans, 2000), and MgO's barriers on GaN are 2.3 eV for holes and 0.1 for electrons, against a measured 1.2 and 2.8 (Supardan and colleagues, 2019)."], "against_photoemission": "This very pair wasn't compared. In the check's SiO₂ on GaN, the barrier for holes is within 0.1 eV of the median of 2 series of measurements (whose values span 1.2 eV). Nitrogen moves the valence edge, and this design may miss by another amount.", "quench_ps": 13.8, "partly_crystallised": false, "strongest_bragg_peak_of_the_cations": 0.233, "barriers_ev": {"electrons": 2.237, "holes": 0.104}, "r2scan_gap_at_one_k_point_ev": 1.436, "largest_force_left_ev_angstrom": 0.093, "structure_from_learned_potential": {"lattice_angstrom": [[9.567, 5.524, 0.0], [-9.567, 5.524, 0.0], [0.0, 0.0, 45.958]], "sites_fractional": [["Ga", 0.0008, 0.501, 0.6094], ["Ga", 0.168, 0.8329, 0.6084], ["Ga", 0.0104, 0.007, 0.615], ["Ga", 0.1686, 0.3336, 0.6075], ["Ga", 0.3334, 0.6644, 0.609], ["Ga", 0.346, 0.1623, 0.6108], ["Ga", 0.4951, 0.4942, 0.6113], ["Ga", 0.6731, 0.8333, 0.6147], ["Ga", 0.5028, 0.9934, 0.6096], ["Ga", 0.6718, 0.3364, 0.6093], ["Ga", 0.8348, 0.6668, 0.6108], ["Ga", 0.8365, 0.1661, 0.6109], ["N", 0.1676, 0.6668, 0.5958], ["N", 0.3366, 0.9952, 0.596], ["N", 0.1773, 0.1657, 0.5975], ["N", 0.3341, 0.5007, 0.5951], ["N", 0.5047, 0.829, 0.5969], ["N", 0.5024, 0.332, 0.5963], ["N", 0.6661, 0.6632, 0.5982], ["N", 0.8403, 1.0, 0.5982], ["N", 0.6669, 0.1645, 0.597], ["N", 0.8372, 0.5034, 0.5955], ["N", 0.0017, 0.8354, 0.598], ["N", 0.9993, 0.3343, 0.5958], ["Ga", 0.1667, 0.6663, 0.5533], ["Ga", 0.334, 0.9999, 0.5534], ["Ga", 0.1676, 0.1651, 0.5546], ["Ga", 0.3339, 0.5004, 0.5533], ["Ga", 0.5015, 0.8325, 0.5543], ["Ga", 0.4999, 0.3334, 0.554], ["Ga", 0.6663, 0.6666, 0.5551], ["Ga", 0.8343, 0.9993, 0.5553], ["Ga", 0.6671, 0.1664, 0.5541], ["Ga", 0.8339, 0.5008, 0.5535], ["Ga", 0.9996, 0.8341, 0.5546], ["Ga", 0.9992, 0.3332, 0.5535], ["N", 0.0, 0.5, 0.5401], ["N", 0.1667, 0.8333, 0.5401], ["N", 0.0, 0.0, 0.5401], ["N", 0.1667, 0.3333, 0.5401], ["N", 0.3333, 0.6667, 0.5401], ["N", 0.3333, 0.1667, 0.5401], ["N", 0.5, 0.5, 0.5401], ["N", 0.6667, 0.8333, 0.5401], ["N", 0.5, 0.0, 0.5401], ["N", 0.6667, 0.3333, 0.5401], ["N", 0.8333, 0.6667, 0.5401], ["N", 0.8333, 0.1667, 0.5401], ["Ga", 0.0, 0.5, 0.4975], ["Ga", 0.1667, 0.8333, 0.4975], ["Ga", 0.0, 0.0, 0.4975], ["Ga", 0.1667, 0.3333, 0.4975], ["Ga", 0.3333, 0.6667, 0.4975], ["Ga", 0.3333, 0.1667, 0.4975], ["Ga", 0.5, 0.5, 0.4975], ["Ga", 0.6667, 0.8333, 0.4975], ["Ga", 0.5, 0.0, 0.4975], ["Ga", 0.6667, 0.3333, 0.4975], ["Ga", 0.8333, 0.6667, 0.4975], ["Ga", 0.8333, 0.1667, 0.4975], ["N", 0.1667, 0.6667, 0.4836], ["N", 0.3333, 1.0, 0.4836], ["N", 0.1667, 0.1667, 0.4836], ["N", 0.3333, 0.5, 0.4836], ["N", 0.5, 0.8333, 0.4836], ["N", 0.5, 0.3333, 0.4836], ["N", 0.6667, 0.6667, 0.4836], ["N", 0.8333, 1.0, 0.4836], ["N", 0.6667, 0.1667, 0.4836], ["N", 0.8333, 0.5, 0.4836], ["N", 0.0, 0.8333, 0.4836], ["N", 1.0, 0.3333, 0.4836], ["Ga", 0.1667, 0.6667, 0.441], ["Ga", 0.3333, 1.0, 0.441], ["Ga", 0.1667, 0.1667, 0.441], ["Ga", 0.3333, 0.5, 0.441], ["Ga", 0.5, 0.8333, 0.441], ["Ga", 0.5, 0.3333, 0.441], ["Ga", 0.6667, 0.6667, 0.441], ["Ga", 0.8333, 1.0, 0.441], ["Ga", 0.6667, 0.1667, 0.441], ["Ga", 0.8333, 0.5, 0.441], ["Ga", 0.0, 0.8333, 0.441], ["Ga", 1.0, 0.3333, 0.441], ["N", 0.0, 0.5, 0.427], ["N", 0.1667, 0.8333, 0.427], ["N", 0.0, 0.0, 0.427], ["N", 0.1667, 0.3333, 0.427], ["N", 0.3333, 0.6667, 0.427], ["N", 0.3333, 0.1667, 0.427], ["N", 0.5, 0.5, 0.427], ["N", 0.6667, 0.8333, 0.427], ["N", 0.5, 0.0, 0.427], ["N", 0.6667, 0.3333, 0.427], ["N", 0.8333, 0.6667, 0.427], ["N", 0.8333, 0.1667, 0.427], ["Ga", 0.0, 0.5, 0.3845], ["Ga", 0.1667, 0.8333, 0.3845], ["Ga", 0.0, 0.0, 0.3845], ["Ga", 0.1667, 0.3333, 0.3845], ["Ga", 0.3333, 0.6667, 0.3845], ["Ga", 0.3333, 0.1667, 0.3845], ["Ga", 0.5, 0.5, 0.3845], ["Ga", 0.6667, 0.8333, 0.3845], ["Ga", 0.5, 0.0, 0.3845], ["Ga", 0.6667, 0.3333, 0.3845], ["Ga", 0.8333, 0.6667, 0.3845], ["Ga", 0.8333, 0.1667, 0.3845], ["N", 0.1667, 0.6667, 0.3705], ["N", 0.3333, 1.0, 0.3705], ["N", 0.1667, 0.1667, 0.3705], ["N", 0.3333, 0.5, 0.3705], ["N", 0.5, 0.8333, 0.3705], ["N", 0.5, 0.3333, 0.3705], ["N", 0.6667, 0.6667, 0.3705], ["N", 0.8333, 1.0, 0.3705], ["N", 0.6667, 0.1667, 0.3705], ["N", 0.8333, 0.5, 0.3705], ["N", 0.0, 0.8333, 0.3705], ["N", 1.0, 0.3333, 0.3705], ["H", 0.3333, 1.0, 0.3483], ["H", 0.1667, 0.1667, 0.3483], ["H", 0.3333, 0.5, 0.3483], ["H", 0.5, 0.8333, 0.3483], ["H", 0.6667, 0.6667, 0.3483], ["H", 0.6667, 0.1667, 0.3483], ["H", 0.8333, 0.5, 0.3483], ["H", 0.0, 0.8333, 0.3483], ["H", 1.0, 0.3333, 0.3483], ["Ga", 0.0002, 0.5095, 0.0018], ["Ga", 0.1672, 0.8459, 0.9953], ["Ga", 0.0074, 0.0097, 0.0002], ["Ga", 0.1741, 0.343, 0.0016], ["Ga", 0.3349, 0.6725, 0.9989], ["Ga", 0.3394, 0.1731, 0.0023], ["Ga", 0.5004, 0.5033, 0.0019], ["Ga", 0.6736, 0.8396, 0.003], ["Ga", 0.5012, 0.0037, 0.9971], ["Ga", 0.6719, 0.3397, 0.0005], ["Ga", 0.8322, 0.6714, 0.004], ["Ga", 0.8405, 0.1742, 0.0], ["N", 0.1687, 0.6781, 0.0123], ["N", 0.3349, 0.0021, 0.013], ["N", 0.1741, 0.1756, 0.0152], ["N", 0.337, 0.509, 0.0144], ["N", 0.5038, 0.839, 0.013], ["N", 0.5062, 0.3394, 0.0156], ["N", 0.6655, 0.6693, 0.0156], ["N", 0.8398, 0.0085, 0.0146], ["N", 0.67, 0.1701, 0.0121], ["N", 0.8338, 0.5051, 0.0157], ["N", 0.0016, 0.8393, 0.0134], ["N", 0.0046, 0.3435, 0.014], ["Ga", 0.1676, 0.6694, 0.0556], ["Ga", 0.3333, 0.9991, 0.0558], ["Ga", 0.1678, 0.1678, 0.0571], ["Ga", 0.3337, 0.5014, 0.0568], ["Ga", 0.4998, 0.8342, 0.056], ["Ga", 0.501, 0.334, 0.0573], ["Ga", 0.6659, 0.6664, 0.0578], ["Ga", 0.835, 0.0017, 0.0569], ["Ga", 0.6665, 0.1664, 0.0557], ["Ga", 0.833, 0.4997, 0.0576], ["Ga", 0.002, 0.835, 0.0564], ["Ga", 0.0005, 0.3345, 0.0567], ["N", 0.0, 0.5, 0.0704], ["N", 0.1667, 0.8333, 0.0704], ["N", 0.0, 0.0, 0.0704], ["N", 0.1667, 0.3333, 0.0704], ["N", 0.3333, 0.6667, 0.0704], ["N", 0.3333, 0.1667, 0.0704], ["N", 0.5, 0.5, 0.0704], ["N", 0.6667, 0.8333, 0.0704], ["N", 0.5, 0.0, 0.0704], ["N", 0.6667, 0.3333, 0.0704], ["N", 0.8333, 0.6667, 0.0704], ["N", 0.8333, 0.1667, 0.0704], ["Ga", 0.0, 0.5, 0.113], ["Ga", 0.1667, 0.8333, 0.113], ["Ga", 0.0, 0.0, 0.113], ["Ga", 0.1667, 0.3333, 0.113], ["Ga", 0.3333, 0.6667, 0.113], ["Ga", 0.3333, 0.1667, 0.113], ["Ga", 0.5, 0.5, 0.113], ["Ga", 0.6667, 0.8333, 0.113], ["Ga", 0.5, 0.0, 0.113], ["Ga", 0.6667, 0.3333, 0.113], ["Ga", 0.8333, 0.6667, 0.113], ["Ga", 0.8333, 0.1667, 0.113], ["N", 0.1667, 0.6667, 0.127], ["N", 0.3333, 1.0, 0.127], ["N", 0.1667, 0.1667, 0.127], ["N", 0.3333, 0.5, 0.127], ["N", 0.5, 0.8333, 0.127], ["N", 0.5, 0.3333, 0.127], ["N", 0.6667, 0.6667, 0.127], ["N", 0.8333, 1.0, 0.127], ["N", 0.6667, 0.1667, 0.127], ["N", 0.8333, 0.5, 0.127], ["N", 0.0, 0.8333, 0.127], ["N", 1.0, 0.3333, 0.127], ["Ga", 0.1667, 0.6667, 0.1695], ["Ga", 0.3333, 1.0, 0.1695], ["Ga", 0.1667, 0.1667, 0.1695], ["Ga", 0.3333, 0.5, 0.1695], ["Ga", 0.5, 0.8333, 0.1695], ["Ga", 0.5, 0.3333, 0.1695], ["Ga", 0.6667, 0.6667, 0.1695], ["Ga", 0.8333, 1.0, 0.1695], ["Ga", 0.6667, 0.1667, 0.1695], ["Ga", 0.8333, 0.5, 0.1695], ["Ga", 0.0, 0.8333, 0.1695], ["Ga", 1.0, 0.3333, 0.1695], ["N", 0.0, 0.5, 0.1835], ["N", 0.1667, 0.8333, 0.1835], ["N", 0.0, 0.0, 0.1835], ["N", 0.1667, 0.3333, 0.1835], ["N", 0.3333, 0.6667, 0.1835], ["N", 0.3333, 0.1667, 0.1835], ["N", 0.5, 0.5, 0.1835], ["N", 0.6667, 0.8333, 0.1835], ["N", 0.5, 0.0, 0.1835], ["N", 0.6667, 0.3333, 0.1835], ["N", 0.8333, 0.6667, 0.1835], ["N", 0.8333, 0.1667, 0.1835], ["Ga", 0.0, 0.5, 0.226], ["Ga", 0.1667, 0.8333, 0.226], ["Ga", 0.0, 0.0, 0.226], ["Ga", 0.1667, 0.3333, 0.226], ["Ga", 0.3333, 0.6667, 0.226], ["Ga", 0.3333, 0.1667, 0.226], ["Ga", 0.5, 0.5, 0.226], ["Ga", 0.6667, 0.8333, 0.226], ["Ga", 0.5, 0.0, 0.226], ["Ga", 0.6667, 0.3333, 0.226], ["Ga", 0.8333, 0.6667, 0.226], ["Ga", 0.8333, 0.1667, 0.226], ["N", 0.1667, 0.6667, 0.24], ["N", 0.3333, 1.0, 0.24], ["N", 0.1667, 0.1667, 0.24], ["N", 0.3333, 0.5, 0.24], ["N", 0.5, 0.8333, 0.24], ["N", 0.5, 0.3333, 0.24], ["N", 0.6667, 0.6667, 0.24], ["N", 0.8333, 1.0, 0.24], ["N", 0.6667, 0.1667, 0.24], ["N", 0.8333, 0.5, 0.24], ["N", 0.0, 0.8333, 0.24], ["N", 1.0, 0.3333, 0.24], ["H", 0.3333, 1.0, 0.2622], ["H", 0.1667, 0.1667, 0.2622], ["H", 0.3333, 0.5, 0.2622], ["H", 0.5, 0.8333, 0.2622], ["H", 0.6667, 0.6667, 0.2622], ["H", 0.6667, 0.1667, 0.2622], ["H", 0.8333, 0.5, 0.2622], ["H", 0.0, 0.8333, 0.2622], ["H", 1.0, 0.3333, 0.2622], ["O", 0.2512, 0.4131, 0.7549], ["O", 0.657, 0.5502, 0.799], ["O", 0.0223, 0.158, 0.7468], ["Er", 0.2628, 0.4603, 0.9148], ["O", 0.6402, 0.7209, 0.7598], ["Si", 0.7066, 0.6254, 0.766], ["O", 0.9431, 0.8757, 0.8585], ["O", 0.2045, 0.8301, 0.6515], ["O", 0.3023, 0.7592, 0.7514], ["O", 0.8727, 0.6075, 0.846], ["Er", 0.4635, 0.4527, 0.8269], ["N", 0.8815, 0.6802, 0.7712], ["N", 0.1602, 0.8712, 0.9532], ["O", 0.4861, 0.3201, 0.9162], ["O", 0.479, 0.8019, 0.7102], ["Er", 0.8784, 0.8504, 0.6821], ["O", 0.997, 0.499, 0.7727], ["O", 0.1469, 0.317, 0.6464], ["O", 0.3247, 0.668, 0.9592], ["N", 0.9032, 0.844, 0.9198], ["O", 0.4412, 0.4653, 0.6498], ["O", 0.5874, 0.4383, 0.8655], ["N", 0.5019, 0.3465, 0.697], ["Er", 0.1868, 0.9763, 0.8596], ["O", 0.8898, 0.1926, 0.9603], ["O", 0.9664, 0.5398, 0.962], ["O", 0.8346, 0.1762, 0.6508], ["Si", 0.5182, 0.3519, 0.9506], ["Er", 0.4997, 0.6546, 0.6759], ["Si", 0.5449, 0.7763, 0.8284], ["Er", 0.0096, 0.5597, 0.8696], ["Si", 0.5542, 0.264, 0.6717], ["N", 0.3902, 0.1407, 0.6545], ["Si", 0.3286, 0.0967, 0.8024], ["O", 0.4515, 0.2585, 0.8068], ["Er", 0.5736, 0.0765, 0.8474], ["O", 0.0661, 0.476, 0.9097], ["O", 0.4887, 0.4727, 0.9619], ["Si", 0.8621, 0.1134, 0.7336], ["Si", 0.1813, 0.3717, 0.8495], ["O", 0.8498, 0.551, 0.9121], ["Si", 0.7458, 0.2949, 0.7164], ["O", 0.7433, 0.0134, 0.9119], ["O", 0.4797, 0.9604, 0.6505], ["Si", 0.1033, 0.1739, 0.8177], ["Si", 0.0639, 0.939, 0.9361], ["Er", 0.8258, 0.2348, 0.9125], ["Er", 0.7607, 0.6595, 0.8805], ["Er", 0.7809, 0.4216, 0.7871], ["O", 0.8542, 0.6609, 0.6528], ["Si", 0.1676, 0.6656, 0.664], ["N", 0.1921, 0.7764, 0.8793], ["O", 0.3566, 0.6949, 0.9054], ["O", 0.8305, 0.9952, 0.7084], ["Er", 0.9187, 0.0269, 0.8848], ["O", 0.3981, 0.1982, 0.9632], ["N", 0.6094, 0.1805, 0.6952], ["Er", 0.8533, 0.7566, 0.8165], ["N", 0.6904, 0.3731, 0.6496], ["N", 0.7444, 0.0444, 0.7607], ["O", 0.6324, 0.6812, 0.9176], ["Er", 0.1965, 0.5125, 0.7863], ["O", 0.3101, 0.0344, 0.7696], ["O", 0.7012, 0.8314, 0.9632], ["Er", 0.007, 0.6434, 0.7349], ["N", 0.0404, 0.0472, 0.9602], ["O", 0.4979, 0.9923, 0.9568], ["N", 0.3193, 0.4573, 0.8703], ["Er", 0.3718, 0.0524, 0.9257], ["Er", 0.0099, 0.3397, 0.6751], ["Er", 0.676, 0.0182, 0.6786], ["O", 0.1701, 0.329, 0.7021], ["O", 0.8829, 0.9283, 0.7878], ["Si", 0.8018, 0.0178, 0.793], ["O", 0.2946, 0.646, 0.6498], ["Si", 0.3235, 0.7921, 0.7159], ["O", 0.6618, 0.2569, 0.8879], ["O", 0.4069, 0.1511, 0.8743], ["N", 0.1757, 0.6569, 0.7002], ["Si", 0.8249, 0.5245, 0.9467], ["O", 0.3614, 0.0035, 0.8263], ["N", 0.2257, 0.349, 0.8143], ["O", 0.2448, 0.1763, 0.7307], ["O", 0.6318, 0.4877, 0.745], ["O", 0.6335, 0.7081, 0.8436], ["N", 0.6475, 0.9358, 0.8134], ["Si", 0.0317, 0.1886, 0.9491], ["O", 0.0448, 0.0129, 0.6544], ["Si", 0.5408, 0.2992, 0.8838], ["N", 0.681, 0.3745, 0.9586], ["Si", 0.1803, 0.2801, 0.7344], ["O", 0.8003, 0.6533, 0.9615], ["Er", 0.4386, 0.1553, 0.7315], ["O", 0.0066, 0.8358, 0.7198], ["N", 0.0018, 0.5304, 0.6527], ["Er", 0.5362, 0.8312, 0.7621], ["Si", 0.8377, 0.5112, 0.6639], ["O", 0.4532, 0.8136, 0.8523], ["N", 0.8725, 0.2537, 0.7158], ["O", 0.7642, 0.2693, 0.8225], ["O", 0.4283, 0.6633, 0.8054], ["Er", 0.5503, 0.8537, 0.9309], ["Er", 0.1618, 0.6767, 0.9336], ["O", 0.1013, 0.1869, 0.8555], ["Si", 0.6457, 0.4915, 0.7095], ["N", 0.0479, 0.4101, 0.8428], ["Er", 0.0671, 0.9708, 0.7571], ["N", 0.1564, 0.0563, 0.8108], ["O", 0.0359, 0.2143, 0.9143], ["Si", 0.353, 0.9738, 0.6668], ["O", 0.1674, 0.0271, 0.9085], ["N", 0.8049, 0.4786, 0.7028], ["O", 0.8313, 0.1652, 0.865], ["N", 0.9377, 0.1571, 0.8114], ["N", 0.3411, 0.9483, 0.7033], ["O", 0.6727, 0.6406, 0.6983], ["Er", 0.2742, 0.2603, 0.6711], ["O", 0.168, 0.3335, 0.9609], ["Si", 0.3544, 0.7997, 0.8804], ["Si", 0.7602, 0.759, 0.9404], ["Si", 0.8978, 0.2561, 0.8345], ["O", 0.6773, 0.2826, 0.7488], ["O", 0.4643, 0.9536, 0.8955], ["N", 0.6747, 0.8328, 0.6556]]}, "structure_after_r2scan": {"lattice_angstrom": [[9.567, 5.524, 0.0], [-9.567, 5.524, 0.0], [0.0, 0.0, 45.958]], "sites_fractional": [["Ga", 0.9984, 0.499, 0.6101], ["Ga", 0.1664, 0.831, 0.6089], ["Ga", 0.0051, 0.0016, 0.6148], ["Ga", 0.1662, 0.3307, 0.6079], ["Ga", 0.3304, 0.6618, 0.6098], ["Ga", 0.3433, 0.1604, 0.6112], ["Ga", 0.4941, 0.4949, 0.6114], ["Ga", 0.6707, 0.8321, 0.6151], ["Ga", 0.5004, 0.9919, 0.6099], ["Ga", 0.67, 0.335, 0.6095], ["Ga", 0.8335, 0.665, 0.6113], ["Ga", 0.8338, 0.1638, 0.6112], ["N", 0.1653, 0.6647, 0.5961], ["N", 0.3345, 0.9937, 0.596], ["N", 0.1741, 0.1626, 0.5976], ["N", 0.3316, 0.499, 0.5953], ["N", 0.5012, 0.8269, 0.5971], ["N", 0.5003, 0.3313, 0.5966], ["N", 0.6657, 0.6625, 0.5983], ["N", 0.8375, 0.9985, 0.598], ["N", 0.6648, 0.1628, 0.5971], ["N", 0.8358, 0.5018, 0.5957], ["N", 0.0001, 0.8321, 0.5978], ["N", 0.9973, 0.3326, 0.5961], ["Ga", 0.1665, 0.6661, 0.5537], ["Ga", 0.3338, 0.9997, 0.5537], ["Ga", 0.1673, 0.1647, 0.5548], ["Ga", 0.3336, 0.5002, 0.5536], ["Ga", 0.501, 0.8323, 0.5546], ["Ga", 0.4996, 0.3334, 0.5543], ["Ga", 0.6664, 0.6666, 0.5553], ["Ga", 0.8339, 0.9992, 0.5554], ["Ga", 0.6667, 0.1661, 0.5544], ["Ga", 0.8339, 0.5009, 0.5537], ["Ga", 0.9993, 0.8336, 0.5548], ["Ga", 0.9989, 0.3331, 0.5539], ["N", 0.0, 0.5, 0.5401], ["N", 0.1667, 0.8333, 0.5401], ["N", 0.0, 0.0, 0.5401], ["N", 0.1667, 0.3333, 0.5401], ["N", 0.3333, 0.6667, 0.5401], ["N", 0.3333, 0.1667, 0.5401], ["N", 0.5, 0.5, 0.5401], ["N", 0.6667, 0.8333, 0.5401], ["N", 0.5, 0.0, 0.5401], ["N", 0.6667, 0.3333, 0.5401], ["N", 0.8333, 0.6667, 0.5401], ["N", 0.8333, 0.1667, 0.5401], ["Ga", 0.0, 0.5, 0.4975], ["Ga", 0.1667, 0.8333, 0.4975], ["Ga", 0.0, 0.0, 0.4975], ["Ga", 0.1667, 0.3333, 0.4975], ["Ga", 0.3333, 0.6667, 0.4975], ["Ga", 0.3333, 0.1667, 0.4975], ["Ga", 0.5, 0.5, 0.4975], ["Ga", 0.6667, 0.8333, 0.4975], ["Ga", 0.5, 0.0, 0.4975], ["Ga", 0.6667, 0.3333, 0.4975], ["Ga", 0.8333, 0.6667, 0.4975], ["Ga", 0.8333, 0.1667, 0.4975], ["N", 0.1667, 0.6667, 0.4836], ["N", 0.3333, 1.0, 0.4836], ["N", 0.1667, 0.1667, 0.4836], ["N", 0.3333, 0.5, 0.4836], ["N", 0.5, 0.8333, 0.4836], ["N", 0.5, 0.3333, 0.4836], ["N", 0.6667, 0.6667, 0.4836], ["N", 0.8333, 1.0, 0.4836], ["N", 0.6667, 0.1667, 0.4836], ["N", 0.8333, 0.5, 0.4836], ["N", 0.0, 0.8333, 0.4836], ["N", 1.0, 0.3333, 0.4836], ["Ga", 0.1667, 0.6667, 0.441], ["Ga", 0.3333, 1.0, 0.441], ["Ga", 0.1667, 0.1667, 0.441], ["Ga", 0.3333, 0.5, 0.441], ["Ga", 0.5, 0.8333, 0.441], ["Ga", 0.5, 0.3333, 0.441], ["Ga", 0.6667, 0.6667, 0.441], ["Ga", 0.8333, 1.0, 0.441], ["Ga", 0.6667, 0.1667, 0.441], ["Ga", 0.8333, 0.5, 0.441], ["Ga", 0.0, 0.8333, 0.441], ["Ga", 1.0, 0.3333, 0.441], ["N", 0.0, 0.5, 0.427], ["N", 0.1667, 0.8333, 0.427], ["N", 0.0, 0.0, 0.427], ["N", 0.1667, 0.3333, 0.427], ["N", 0.3333, 0.6667, 0.427], ["N", 0.3333, 0.1667, 0.427], ["N", 0.5, 0.5, 0.427], ["N", 0.6667, 0.8333, 0.427], ["N", 0.5, 0.0, 0.427], ["N", 0.6667, 0.3333, 0.427], ["N", 0.8333, 0.6667, 0.427], ["N", 0.8333, 0.1667, 0.427], ["Ga", 0.0, 0.5, 0.3845], ["Ga", 0.1667, 0.8333, 0.3845], ["Ga", 0.0, 0.0, 0.3845], ["Ga", 0.1667, 0.3333, 0.3845], ["Ga", 0.3333, 0.6667, 0.3845], ["Ga", 0.3333, 0.1667, 0.3845], ["Ga", 0.5, 0.5, 0.3845], ["Ga", 0.6667, 0.8333, 0.3845], ["Ga", 0.5, 0.0, 0.3845], ["Ga", 0.6667, 0.3333, 0.3845], ["Ga", 0.8333, 0.6667, 0.3845], ["Ga", 0.8333, 0.1667, 0.3845], ["N", 0.1667, 0.6667, 0.3705], ["N", 0.3333, 1.0, 0.3705], ["N", 0.1667, 0.1667, 0.3705], ["N", 0.3333, 0.5, 0.3705], ["N", 0.5, 0.8333, 0.3705], ["N", 0.5, 0.3333, 0.3705], ["N", 0.6667, 0.6667, 0.3705], ["N", 0.8333, 1.0, 0.3705], ["N", 0.6667, 0.1667, 0.3705], ["N", 0.8333, 0.5, 0.3705], ["N", 0.0, 0.8333, 0.3705], ["N", 1.0, 0.3333, 0.3705], ["H", 0.3333, 1.0, 0.3483], ["H", 0.1667, 0.1667, 0.3483], ["H", 0.3333, 0.5, 0.3483], ["H", 0.5, 0.8333, 0.3483], ["H", 0.6667, 0.6667, 0.3483], ["H", 0.6667, 0.1667, 0.3483], ["H", 0.8333, 0.5, 0.3483], ["H", 0.0, 0.8333, 0.3483], ["H", 1.0, 0.3333, 0.3483], ["Ga", 0.9967, 0.5066, 0.0009], ["Ga", 0.1636, 0.8416, 0.9945], ["Ga", 0.0046, 0.0062, 0.9996], ["Ga", 0.17, 0.3389, 0.0003], ["Ga", 0.3303, 0.6689, 0.9981], ["Ga", 0.3363, 0.1689, 0.0023], ["Ga", 0.4969, 0.4992, 0.001], ["Ga", 0.67, 0.8357, 0.002], ["Ga", 0.4973, 0.9997, 0.9963], ["Ga", 0.6685, 0.3366, 0.0001], ["Ga", 0.8289, 0.6681, 0.003], ["Ga", 0.8362, 0.1703, 0.9994], ["N", 0.165, 0.6744, 0.0121], ["N", 0.3317, 0.998, 0.0129], ["N", 0.1709, 0.1729, 0.0147], ["N", 0.3333, 0.5049, 0.0137], ["N", 0.5004, 0.8353, 0.0126], ["N", 0.5033, 0.3363, 0.0155], ["N", 0.6625, 0.6658, 0.0151], ["N", 0.8365, 0.0048, 0.0141], ["N", 0.6666, 0.167, 0.0119], ["N", 0.831, 0.5027, 0.0153], ["N", 0.9983, 0.8358, 0.013], ["N", 0.0012, 0.3403, 0.0134], ["Ga", 0.1669, 0.6689, 0.0553], ["Ga", 0.3329, 0.9984, 0.0556], ["Ga", 0.1674, 0.1677, 0.0568], ["Ga", 0.3332, 0.5009, 0.0563], ["Ga", 0.4994, 0.8338, 0.0556], ["Ga", 0.5007, 0.3338, 0.0571], ["Ga", 0.6656, 0.6662, 0.0573], ["Ga", 0.8343, 0.001, 0.0565], ["Ga", 0.666, 0.1659, 0.0555], ["Ga", 0.8328, 0.4997, 0.0573], ["Ga", 0.0014, 0.8344, 0.056], ["Ga", 0.0002, 0.3343, 0.0563], ["N", 0.0, 0.5, 0.0704], ["N", 0.1667, 0.8333, 0.0704], ["N", 0.0, 0.0, 0.0704], ["N", 0.1667, 0.3333, 0.0704], ["N", 0.3333, 0.6667, 0.0704], ["N", 0.3333, 0.1667, 0.0704], ["N", 0.5, 0.5, 0.0704], ["N", 0.6667, 0.8333, 0.0704], ["N", 0.5, 0.0, 0.0704], ["N", 0.6667, 0.3333, 0.0704], ["N", 0.8333, 0.6667, 0.0704], ["N", 0.8333, 0.1667, 0.0704], ["Ga", 0.0, 0.5, 0.113], ["Ga", 0.1667, 0.8333, 0.113], ["Ga", 0.0, 0.0, 0.113], ["Ga", 0.1667, 0.3333, 0.113], ["Ga", 0.3333, 0.6667, 0.113], ["Ga", 0.3333, 0.1667, 0.113], ["Ga", 0.5, 0.5, 0.113], ["Ga", 0.6667, 0.8333, 0.113], ["Ga", 0.5, 0.0, 0.113], ["Ga", 0.6667, 0.3333, 0.113], ["Ga", 0.8333, 0.6667, 0.113], ["Ga", 0.8333, 0.1667, 0.113], ["N", 0.1667, 0.6667, 0.127], ["N", 0.3333, 1.0, 0.127], ["N", 0.1667, 0.1667, 0.127], ["N", 0.3333, 0.5, 0.127], ["N", 0.5, 0.8333, 0.127], ["N", 0.5, 0.3333, 0.127], ["N", 0.6667, 0.6667, 0.127], ["N", 0.8333, 1.0, 0.127], ["N", 0.6667, 0.1667, 0.127], ["N", 0.8333, 0.5, 0.127], ["N", 0.0, 0.8333, 0.127], ["N", 1.0, 0.3333, 0.127], ["Ga", 0.1667, 0.6667, 0.1695], ["Ga", 0.3333, 1.0, 0.1695], ["Ga", 0.1667, 0.1667, 0.1695], ["Ga", 0.3333, 0.5, 0.1695], ["Ga", 0.5, 0.8333, 0.1695], ["Ga", 0.5, 0.3333, 0.1695], ["Ga", 0.6667, 0.6667, 0.1695], ["Ga", 0.8333, 1.0, 0.1695], ["Ga", 0.6667, 0.1667, 0.1695], ["Ga", 0.8333, 0.5, 0.1695], ["Ga", 0.0, 0.8333, 0.1695], ["Ga", 1.0, 0.3333, 0.1695], ["N", 0.0, 0.5, 0.1835], ["N", 0.1667, 0.8333, 0.1835], ["N", 0.0, 0.0, 0.1835], ["N", 0.1667, 0.3333, 0.1835], ["N", 0.3333, 0.6667, 0.1835], ["N", 0.3333, 0.1667, 0.1835], ["N", 0.5, 0.5, 0.1835], ["N", 0.6667, 0.8333, 0.1835], ["N", 0.5, 0.0, 0.1835], ["N", 0.6667, 0.3333, 0.1835], ["N", 0.8333, 0.6667, 0.1835], ["N", 0.8333, 0.1667, 0.1835], ["Ga", 0.0, 0.5, 0.226], ["Ga", 0.1667, 0.8333, 0.226], ["Ga", 0.0, 0.0, 0.226], ["Ga", 0.1667, 0.3333, 0.226], ["Ga", 0.3333, 0.6667, 0.226], ["Ga", 0.3333, 0.1667, 0.226], ["Ga", 0.5, 0.5, 0.226], ["Ga", 0.6667, 0.8333, 0.226], ["Ga", 0.5, 0.0, 0.226], ["Ga", 0.6667, 0.3333, 0.226], ["Ga", 0.8333, 0.6667, 0.226], ["Ga", 0.8333, 0.1667, 0.226], ["N", 0.1667, 0.6667, 0.24], ["N", 0.3333, 1.0, 0.24], ["N", 0.1667, 0.1667, 0.24], ["N", 0.3333, 0.5, 0.24], ["N", 0.5, 0.8333, 0.24], ["N", 0.5, 0.3333, 0.24], ["N", 0.6667, 0.6667, 0.24], ["N", 0.8333, 1.0, 0.24], ["N", 0.6667, 0.1667, 0.24], ["N", 0.8333, 0.5, 0.24], ["N", 0.0, 0.8333, 0.24], ["N", 1.0, 0.3333, 0.24], ["H", 0.3333, 1.0, 0.2622], ["H", 0.1667, 0.1667, 0.2622], ["H", 0.3333, 0.5, 0.2622], ["H", 0.5, 0.8333, 0.2622], ["H", 0.6667, 0.6667, 0.2622], ["H", 0.6667, 0.1667, 0.2622], ["H", 0.8333, 0.5, 0.2622], ["H", 0.0, 0.8333, 0.2622], ["H", 1.0, 0.3333, 0.2622], ["O", 0.2378, 0.4114, 0.7554], ["O", 0.6289, 0.5319, 0.7999], ["O", 0.0171, 0.1512, 0.7462], ["Er", 0.2455, 0.4513, 0.9145], ["O", 0.6242, 0.7057, 0.7602], ["Si", 0.6767, 0.5976, 0.7667], ["O", 0.9248, 0.855, 0.8578], ["O", 0.2032, 0.828, 0.6514], ["O", 0.3054, 0.77, 0.7517], ["O", 0.858, 0.5886, 0.8438], ["Er", 0.4465, 0.4352, 0.8289], ["N", 0.8486, 0.6405, 0.771], ["N", 0.1534, 0.8629, 0.9524], ["O", 0.4746, 0.3001, 0.9163], ["O", 0.4735, 0.8028, 0.7096], ["Er", 0.8716, 0.8441, 0.6836], ["O", 0.996, 0.4951, 0.7747], ["O", 0.1445, 0.3123, 0.6467], ["O", 0.3126, 0.6618, 0.9584], ["N", 0.8942, 0.8368, 0.9192], ["O", 0.44, 0.4736, 0.6499], ["O", 0.5769, 0.4252, 0.8663], ["N", 0.4962, 0.3432, 0.6955], ["Er", 0.1714, 0.9568, 0.8595], ["O", 0.8768, 0.1816, 0.9595], ["O", 0.9609, 0.5365, 0.9611], ["O", 0.8304, 0.1729, 0.6511], ["Si", 0.5097, 0.3405, 0.9504], ["Er", 0.4982, 0.6595, 0.6768], ["Si", 0.5325, 0.7597, 0.8287], ["Er", 0.992, 0.5415, 0.8693], ["Si", 0.5515, 0.2601, 0.6719], ["N", 0.3853, 0.1403, 0.654], ["Si", 0.3184, 0.0859, 0.8038], ["O", 0.4361, 0.2463, 0.8103], ["Er", 0.5571, 0.0629, 0.8477], ["O", 0.0549, 0.4673, 0.9094], ["O", 0.4791, 0.4614, 0.9612], ["Si", 0.8558, 0.1066, 0.7333], ["Si", 0.1622, 0.3494, 0.8509], ["O", 0.8396, 0.5426, 0.9111], ["Si", 0.7432, 0.2938, 0.7175], ["O", 0.7245, 0.9925, 0.9113], ["O", 0.4788, 0.9643, 0.6509], ["Si", 0.088, 0.1539, 0.8188], ["Si", 0.0548, 0.9288, 0.9355], ["Er", 0.8087, 0.2099, 0.9112], ["Er", 0.7492, 0.6453, 0.8792], ["Er", 0.7858, 0.417, 0.7893], ["O", 0.8506, 0.6569, 0.6531], ["Si", 0.164, 0.663, 0.6652], ["N", 0.1762, 0.7559, 0.8769], ["O", 0.3436, 0.6797, 0.9046], ["O", 0.8274, 0.9936, 0.707], ["Er", 0.9018, 0.0069, 0.8841], ["O", 0.3908, 0.1875, 0.9634], ["N", 0.6068, 0.1795, 0.696], ["Er", 0.8307, 0.7367, 0.8151], ["N", 0.6887, 0.369, 0.6497], ["N", 0.7367, 0.0303, 0.7598], ["O", 0.6242, 0.6707, 0.916], ["Er", 0.1854, 0.4955, 0.7897], ["O", 0.3081, 0.0371, 0.7699], ["O", 0.6853, 0.8184, 0.9621], ["Er", 0.9971, 0.6394, 0.737], ["N", 0.0328, 0.0392, 0.9593], ["O", 0.4905, 0.9837, 0.9562], ["N", 0.3006, 0.4348, 0.8715], ["Er", 0.3613, 0.0435, 0.9256], ["Er", 0.0058, 0.3319, 0.6751], ["Er", 0.6727, 0.0175, 0.6791], ["O", 0.1673, 0.3248, 0.702], ["O", 0.8788, 0.9133, 0.786], ["Si", 0.7924, 0.9982, 0.7919], ["O", 0.2914, 0.6443, 0.6505], ["Si", 0.3192, 0.7969, 0.7165], ["O", 0.6504, 0.24, 0.8876], ["O", 0.3972, 0.1359, 0.8737], ["N", 0.1699, 0.6605, 0.7012], ["Si", 0.8172, 0.5172, 0.9458], ["O", 0.3488, 0.9868, 0.8265], ["N", 0.2091, 0.3294, 0.8157], ["O", 0.246, 0.1798, 0.7325], ["O", 0.595, 0.4686, 0.7438], ["O", 0.6204, 0.6912, 0.8443], ["N", 0.6351, 0.9108, 0.8111], ["Si", 0.0187, 0.1776, 0.9482], ["O", 0.0239, 0.9925, 0.6539], ["Si", 0.5298, 0.2839, 0.8838], ["N", 0.6744, 0.3677, 0.958], ["Si", 0.1752, 0.2784, 0.7349], ["O", 0.793, 0.6467, 0.9606], ["Er", 0.4369, 0.1576, 0.7324], ["O", 0.9997, 0.8317, 0.7227], ["N", 0.9986, 0.5253, 0.6534], ["Er", 0.5273, 0.8221, 0.7623], ["Si", 0.8342, 0.5077, 0.6648], ["O", 0.4512, 0.8103, 0.853], ["N", 0.8679, 0.249, 0.7157], ["O", 0.7452, 0.2443, 0.8229], ["O", 0.4081, 0.6419, 0.8077], ["Er", 0.5331, 0.8388, 0.9304], ["Er", 0.1512, 0.6676, 0.9324], ["O", 0.0828, 0.164, 0.8564], ["Si", 0.6359, 0.487, 0.7095], ["N", 0.0266, 0.3862, 0.8443], ["Er", 0.0734, 0.9788, 0.7574], ["N", 0.1445, 0.0396, 0.8113], ["O", 0.0157, 0.1964, 0.9133], ["Si", 0.349, 0.9742, 0.6672], ["O", 0.1591, 0.0116, 0.9074], ["N", 0.7987, 0.4769, 0.7036], ["O", 0.8106, 0.1375, 0.865], ["N", 0.9228, 0.136, 0.8117], ["N", 0.3373, 0.9531, 0.7035], ["O", 0.6659, 0.6371, 0.698], ["Er", 0.2859, 0.2754, 0.6715], ["O", 0.1553, 0.3243, 0.9597], ["Si", 0.3403, 0.785, 0.8798], ["Si", 0.7496, 0.7502, 0.9392], ["Si", 0.8787, 0.2314, 0.8349], ["O", 0.6783, 0.287, 0.75], ["O", 0.4422, 0.9362, 0.8967], ["N", 0.669, 0.8317, 0.6557]]}, "definitions": "The barrier for holes is the channel's valence edge less the insulator's, and that for electrons is the insulator's conduction edge less the channel's. By our own rule, the glass's valence edge passes over one filled level for every 20 anions, which in oxides usually puts it 0.2 to 0.7 eV under the highest, and with nitrogen can put it further. Its conduction edge passes over up to as many empty levels that are spread over fewer than ten atoms.", "run_times": ["r²SCAN and HSE06 on the channel's crystal in our DFT code (4 atoms): 11 s on 16 vCPUs (Intel Xeon).", "melt, quench and vibrations of the glass with PET-MAD, 6 runs (111 atoms): 988 to 1,583 s each on 4 vCPUs (AMD EPYC, Intel Xeon).", "r²SCAN relaxation of the glass in our DFT code, 6 runs (111 atoms): 301 to 772 s each on 16 vCPUs (Intel Xeon).", "levels of the glass in our DFT code, once with HSE06 and twice with dielectric-dependent PBE0, 6 runs (111 atoms): 330 to 475 s each on 16 vCPUs (Intel Xeon).", "melt and quench of the insulator on the channel with PET-MAD, 10 runs (292 atoms): 829 to 1,209 s each on 16 vCPUs (AMD EPYC, Intel Xeon).", "r²SCAN relaxation of the stack in our DFT code, 10 runs (382 atoms): 463 to 908 s each on 16 vCPUs (Intel Xeon)."]}